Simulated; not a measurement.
{"formula": "Ti6MnSb2", "space_group": "P-62m", "property": "magnetic ordering temperature, exchange couplings and magnons", "method": {"name": "r²SCAN linear response, with a classical Monte Carlo", "program": "The DFT code and UppASD 6.0.2"}, "notes": ["The spins are turned slightly, with all the electrons free to relax, and the energy is mapped on E = −Σ J e·e over pairs of unit vectors, so a positive J favours parallel spins.", "The response is on a k-mesh of 378 points, with 192 empty bands and a smearing of 0.1 eV.", "The model leaves out anisotropy, which can hold a collinear order against a small gain.", "The Curie–Weiss temperature is much rougher than an ordering temperature, and can have the wrong sign where couplings compete.", "A coupling's neighbours are the number of such pairs that an atom of its first site has, on average.", "The values leave out spin–orbit coupling.", "The remaining notes are on the crystal's structure and ground state.", "r²SCAN can give a metal moments that are too large, or that the real one lacks, and can choose the wrong order."], "caution": "Some of these results are doubtful; see the notes after them.", "values": {"neel_temperature_K": null, "mean_field_temperature_K": null, "curie_weiss_temperature_K": 437, "model_keeps_the_order": false, "magnon_bandwidth_meV": null, "mean_spins_with_what_they_induce_μB": {"Mn": 2.53}, "chief_couplings": [{"pair": "Mn–Mn", "distance_Å": 3.48, "neighbours": 2, "spins": "parallel", "J_meV": 63.6}, {"pair": "Mn–Mn", "distance_Å": 6.96, "neighbours": 2, "spins": "parallel", "J_meV": 5.4}, {"pair": "Mn–Mn", "distance_Å": 7.27, "neighbours": 4, "spins": "opposed", "J_meV": -2.2}, {"pair": "Mn–Mn", "distance_Å": 7.27, "neighbours": 2, "spins": "parallel", "J_meV": 0.1}, {"pair": "Mn–Mn", "distance_Å": 8.06, "neighbours": 12, "spins": "67% opposed", "J_meV": -1.0}]}, "structure": {"cell": {"a": 7.27, "c": 3.48}, "sites": [["Ti", "3f", 0.3899, 0, 0], ["Ti", "3g", 0.7606, 0, 0.5], ["Mn", "1a", 0, 0, 0], ["Sb", "2d", "1/3", "2/3", 0.5]], "relaxed_in": "r²SCAN", "starting_structure": "a calculated one from the Open Quantum Materials Database"}, "ground_state": {"method": "r²SCAN", "program": "dft", "energy_above_hull_meV_per_atom": 34, "magnetic_order": "antiferromagnetic"}, "notes_on_the_results": {"notes": ["In this calculation it is a metal.", "All of one atom's couplings add up to: Mn +151 meV. In such a sum each counts as positive where it favours this order. The model fades them out between 7 and 14 Å, and each sum is of the faded ones, though the chief couplings are given whole. Pairs that the crystal's symmetry relates have different couplings in this order, which no Heisenberg model on a rigid lattice would give. The couplings are therefore averaged for all but the magnons, and then add up to: Mn +145 meV. In the model, parallel spins lie 16 meV per spin above this order, with the structure held.", "Cooled in UppASD, the model ends in a spiral or canted state, 2.1 meV per spin below this order. That gain is 2.9% of the cooled state's energy. In that state the Mn–Mn pairs at 7.27 Å that are parallel in this order have a mean cosine of −0.50, and the Mn–Mn pairs at 8.06 Å that are parallel in this order have a mean cosine of −0.50.", "In a classical Monte Carlo (UppASD) the cooled state orders at 194 K, against 578 K in mean field. Since that state isn't the collinear order that was calculated, neither of its temperatures is given as a value.", "The remaining notes are on the crystal's structure and ground state.", "In its magnetic order, a distortion shifts atoms by up to 0.01 Å, which is averaged out in the structure that is given."]}, "run_times": {"this_property": ["r²SCAN single point (18 atoms, 60 k-points, spin-polarised, light settings): 31 s on 4 vCPUs (AMD EPYC).", "r²SCAN single point with exchange couplings (18 atoms, 378 k-points, spin-polarised): 31 min on 32 vCPUs (AMD EPYC).", "UppASD, classical Heisenberg Monte Carlo temperature scan with the model's ground state and spin waves (2 spins and 68 couplings per cell, supercells of some thousands of spins): 35 s on 16 vCPUs (AMD EPYC).", "Together these used 17 vCPU-hours."]}}